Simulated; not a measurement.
{"formula": "K3FeS3", "space_group": "P2_1/c", "property": "refractive index and optical absorption", "method": {"name": "r²SCAN+rVV10 by independent particles, moved to HSE06's gap, without excitons, local fields, phonons or spin–orbit coupling", "program": "dft", "known_error": "We have no test on magnets, and in our tests on 54 other crystals with direct gaps over 1.2 eV, it missed the refractive index measured below the gap by 3% on average."}, "notes": ["In a magnet one shift for all transitions is crude, and those within an ion's own shell, which colour many such crystals, are missing.", "HSE06 can open a false gap in a magnetic chalcogenide, pnictide or intermetallic compound of V, Cr, Fe, Co or Ni that is really a metal, or make a real gap far too wide: in one of our tests three times the measured one.", "The onsets share the error of HSE06's gap. In our tests on 44 magnetic insulators of 3d metals, HSE06 missed the measured gap, mostly an edge of absorption, by 0.7 eV on average, and was usually too wide.", "The remaining notes are on the crystal's structure and ground state.", "Without a U, the gap in r²SCAN+rVV10 of a compound with moments on an open d shell can be several times too narrow.", "r²SCAN+rVV10 can choose the wrong magnetic order, or give one to a crystal that really has none."], "structure": {"cell": {"a": 7.672, "b": 12.327, "c": 9.96, "beta": 127.49}, "sites": [["K", "4e", 0.1132, 0.133, 0.479], ["K", "4e", 0.1463, 0.0763, 0.8925], ["K", "4e", 0.3747, 0.6871, 0.5793], ["Fe", "4e", 0.4385, 0.0565, 0.3465], ["S", "4e", 0.1447, 0.1671, 0.1891], ["S", "4e", 0.352, 0.6132, 0.8776], ["S", "4e", 0.374, 0.5496, 0.2589]], "relaxed_in": "r²SCAN+rVV10", "starting_structure": "a calculated one from the Materials Project"}, "values": {"refractive_index_at_long_wavelengths": 2.01, "electronic_permittivity": 4.03, "refractive_index_at_589_nm": 2.15, "refractive_index_at_589_nm_by_polarisation": {"along b": 2.1, "nearly perpendicular to the bc plane": 2.1, "at 5° from c": 2.23}, "birefringence_at_long_wavelengths": 0.09, "birefringence_at_589_nm": 0.133, "abbe_number": 7.4, "onset_of_direct_absorption_at_1_per_μm_eV": 2.9, "onset_above_band_gap_eV": 0.01, "onset_of_direct_absorption_at_10_per_μm_eV": 3.03, "direct_absorption_at_589_nm_per_μm": 0, "efficiency_of_an_ideal_solar_cell_0.5_μm_thick_by_direct_absorption_percent": 5.8}, "ground_state": {"method": "r²SCAN+rVV10", "program": "dft", "energy_above_hull_meV_per_atom": 0, "magnetic_order": "antiferromagnetic"}, "notes_on_the_results": {"notes": ["Every transition is moved up by 1.19 eV, which makes the least direct gap 2.90 eV, as in HSE06. That is also its band gap, to within 0.02 eV.", "The transition across r²SCAN+rVV10's least direct gap is weak: its Kane energy 2|p|²/m is 0.02 eV, as a mean over polarisations. The first transition at that point whose mean Kane energy is 1 eV or more lies 2.37 eV higher.", "Up to 10 eV, the mean ε₂, smoothed, has 5 peaks, of which the lowest in energy and the most prominent are 3.9 at 3.4 eV, 2.1 at 4.9 eV, 3.4 at 6.3 eV and 4.6 at 7.8 eV.", "Sunlight (AM1.5G) offers 2.5 mA/cm² above the band gap of 2.89 eV, of which a film 500 nm thick on a mirror, with no reflection at its front, absorbs 2.4. With only the radiative loss of a perfect absorber with that gap, a film's efficiency would be 5.8%."]}, "run_times": {"this_property": ["HSE06 single point with band energies (56 atoms, 4 k-points, bands at 3 k-points, spin-polarised): 2.7 min on 32 vCPUs (AMD EPYC).", "r²SCAN+rVV10 single point with independent-particle optics (56 atoms, 36 k-points, 306 empty bands, spin-polarised): 82 min on 32 vCPUs (AMD EPYC).", "r²SCAN+rVV10 single point with independent-particle optics (56 atoms, 36 k-points, 1 k-point for the optics, 139 empty bands, spin-polarised): 3.1 min on 16 vCPUs (AMD EPYC).", "Together these used 46 vCPU-hours."]}}